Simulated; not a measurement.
{"material": "amorphous Y₉₀Hf₁₀ oxide", "family": "amorphous high-κ oxides", "design": {"base": "Y", "second": "Hf", "second_percent": 10, "third": null, "third_percent": 0, "fourth": null, "fourth_percent": 0, "nitrogen": 0}, "nominal_atomic_percent": {"Hf": 3.92, "O": 60.78, "Y": 35.29}, "method": "One cell of this glass, which learned potentials quenched from the melt and DFT then relaxed. One cell's values scatter about the glass's. Springs kept the hot anions from pairing. So fast a quench leaves more disorder than a real glass has, and the composition may really crystallise or unmix. VASP then calculated the cells in r²SCAN+rVV10 at one k-point, without spin. A cell counts as relaxed if no force is over 0.15 eV/Å. A learned potential proposes how the ions follow a strain or a field, and directions in which it slides are pinned. That can leave one cell's modulus a fifth too high. The moduli are Voigt's averages, an upper bound. Neighbours are counted within 1.32 times the cation's usual distance to its three nearest anions, and their means are over the cations. The mean bond length averages each kind of bond's median. The formation energy is from the elements' crystals and molecules, whose runs had their own cutoff and k-meshes, with no correction. The electrons' responses are plain r²SCAN's. The spectrum is of independent electrons on a finer mesh, with the empty bands raised by HSE06's shift. Tauc's line is fitted where α is 30,000 to 200,000 per cm, and no gap is given where it ends well below the cells' lowest transitions. The index is at 633 nm, from ε∞ in a finite field, with that spectrum's dispersion.", "check_against_measurements": {"summary": "Against measurements on dense films and bulk glasses of oxides and oxynitrides, this method's mean error, and its root-mean-square error in a change, were: density 1% low and 5% (45 cases); Young's modulus 18% low and 21% (29 cases); index 1% high and 3% (34 cases); dielectric constant κ 3% low and 37% (76 cases); Tauc gap 13% low and 23% (31 cases, and 1 with no value). Over amorphous materials of all sorts, they were 1% high and 2% for 50 bond lengths, and 1% high and 13% for 53 coordination numbers. No formation energy or thermal conductivity was compared.", "properties": {"density": {"bar": "met", "least_change_taken_as_resolved": "12%"}, "Young's modulus": {"bar": "missed, with an error in a change of 21% (23% among films), against a bar of 11% and 64% for predicting no change", "least_change_taken_as_resolved": "26%"}, "refractive index": {"bar": "missed, with an error in a change of 4.1% among films, against a bar of 3.5% and 19% for predicting no change", "least_change_taken_as_resolved": "7%"}, "dielectric constant κ": {"bar": "missed, with an error in a change of 37% (45% among films), against a bar of 15% and 90% for predicting no change", "least_change_taken_as_resolved": "57%"}, "Tauc gap": {"bar": "missed, with an error in a change of 23%, against a bar of 9% and 39% for predicting no change", "least_change_taken_as_resolved": "26%"}, "mean bond length": {"bar": "missed, with an error in a change of 2.7% among films, against a bar of 2% and 22% for predicting no change", "least_change_taken_as_resolved": "4%"}, "mean coordination number": {"bar": "missed, with an error in a change of 13% (15% among films), against a bar of 10% and 69% for predicting no change", "least_change_taken_as_resolved": "17%"}}}, "atoms_in_the_cell": {"Hf": 4, "O": 62, "Y": 36}, "density_g_per_cm3": 5.495, "youngs_modulus_gpa": 118.304, "mean_coordination": 6.15, "mean_bond_length_angstrom": 2.268, "formation_energy_ev_per_atom": -3.785, "bulk_modulus_gpa": 99.393, "shear_modulus_gpa": 45.445, "failures": [], "structure_from_the_learned_potential": {"cubic_cell_side_angstrom": 11.406, "positions_angstrom": {"Hf": [[3.751, 6.194, 6.163], [3.227, 0.366, 6.548], [5.233, 8.266, 0.06], [3.531, 3.245, 5.246]], "O": [[9.542, 9.083, 0.123], [5.528, 1.184, 1.862], [7.416, 1.103, 4.043], [8.013, 9.128, 3.346], [4.481, 4.117, 3.747], [11.293, 9.953, 2.652], [4.988, 0.541, 7.513], [9.204, 5.913, 11.257], [10.64, 6.728, 5.561], [0.738, 6.97, 11.321], [4.56, 1.425, 5.079], [8.906, 8.006, 8.728], [11.017, 9.724, 5.366], [5.917, 8.749, 9.511], [9.531, 0.334, 10.118], [7.176, 6.498, 3.158], [4.599, 7.013, 4.455], [7.127, 5.444, 8.746], [6.816, 2.395, 7.27], [2.869, 5.995, 8.012], [2.009, 2.065, 4.366], [3.112, 10.122, 7.861], [3.513, 3.836, 9.994], [11.232, 1.31, 2.368], [7.973, 3.208, 1.51], [0.979, 4.167, 0.467], [3.815, 1.099, 10.166], [2.058, 4.639, 5.741], [2.731, 10.331, 2.085], [8.663, 0.169, 7.04], [9.213, 4.055, 7.229], [3.735, 9.674, 10.866], [6.845, 0.182, 9.965], [4.83, 7.52, 7.135], [4.266, 7.949, 1.816], [10.611, 1.671, 5.031], [1.689, 7.566, 2.789], [3.561, 7.071, 10.706], [11.075, 2.142, 8.343], [2.831, 1.782, 1.586], [2.929, 2.316, 7.087], [6.777, 9.455, 0.67], [1.164, 0.351, 6.93], [9.051, 3.313, 10.112], [10.866, 9.762, 8.214], [1.17, 7.833, 8.417], [0.84, 9.928, 10.889], [8.684, 0.477, 1.545], [2.549, 10.593, 4.952], [2.171, 7.616, 5.755], [6.423, 6.711, 0.5], [5.485, 4.244, 1.304], [0.163, 5.023, 8.964], [10.648, 4.168, 2.955], [9.929, 6.947, 2.662], [4.791, 4.39, 6.531], [7.595, 6.563, 5.956], [5.255, 10.076, 3.903], [7.101, 9.404, 6.468], [0.647, 1.204, 10.986], [6.19, 2.902, 10.349], [7.877, 3.836, 4.449]], "Y": [[8.214, 7.807, 1.557], [6.989, 10.879, 2.544], [11.312, 8.113, 3.838], [8.805, 2.021, 8.147], [4.376, 2.71, 0.249], [4.936, 10.866, 9.367], [6.574, 8.204, 4.679], [6.866, 7.491, 7.91], [10.993, 8.288, 9.958], [7.135, 4.398, 6.495], [9.282, 5.401, 8.963], [3.819, 0.476, 3.174], [0.143, 0.15, 9.089], [7.879, 1.625, 11.265], [9.06, 5.687, 4.291], [0.785, 6.093, 6.978], [6.333, 2.947, 3.029], [0.442, 0.042, 4.164], [5.169, 6.015, 2.502], [10.598, 11.014, 0.91], [3.414, 8.06, 8.741], [2.464, 0.074, 0.162], [3.317, 8.729, 3.806], [9.292, 9.566, 6.729], [1.224, 9.411, 6.81], [7.173, 4.696, 11.278], [9.342, 2.253, 3.267], [11.238, 3.086, 10.306], [10.885, 5.671, 1.202], [4.787, 2.769, 8.49], [2.156, 5.447, 10.125], [8.06, 9.853, 10.144], [0.59, 2.483, 6.409], [2.156, 8.382, 0.831], [6.701, 0.439, 6.038], [1.132, 2.949, 2.403]]}}, "structure_relaxed_by_dft": {"cubic_cell_side_angstrom": 11.403, "positions_angstrom": {"Hf": [[3.737, 6.179, 6.15], [3.226, 0.354, 6.547], [5.234, 8.268, 0.067], [3.53, 3.225, 5.249]], "O": [[9.543, 9.076, 0.128], [5.531, 1.183, 1.859], [7.419, 1.107, 4.049], [8.039, 9.138, 3.373], [4.469, 4.107, 3.742], [11.308, 9.96, 2.647], [4.988, 0.539, 7.52], [9.22, 5.914, 11.241], [10.62, 6.768, 5.579], [0.743, 6.972, 11.311], [4.554, 1.411, 5.088], [8.905, 7.977, 8.731], [11.017, 9.739, 5.363], [5.91, 8.74, 9.514], [9.522, 0.313, 10.127], [7.171, 6.512, 3.156], [4.604, 7.008, 4.457], [7.116, 5.434, 8.722], [6.82, 2.391, 7.259], [2.863, 5.978, 8.0], [2.01, 2.036, 4.368], [3.107, 10.11, 7.859], [3.511, 3.838, 9.99], [11.231, 1.32, 2.369], [7.975, 3.202, 1.503], [0.985, 4.173, 0.471], [3.816, 1.106, 10.165], [2.039, 4.615, 5.731], [2.724, 10.327, 2.088], [8.659, 0.156, 7.061], [9.22, 4.08, 7.198], [3.73, 9.676, 10.88], [6.824, 0.166, 9.985], [4.828, 7.497, 7.128], [4.26, 7.949, 1.822], [10.613, 1.695, 5.044], [1.672, 7.548, 2.781], [3.564, 7.072, 10.709], [11.085, 2.142, 8.348], [2.828, 1.783, 1.593], [2.927, 2.309, 7.087], [6.779, 9.453, 0.689], [1.165, 0.343, 6.911], [9.043, 3.306, 10.081], [10.857, 9.746, 8.211], [1.181, 7.822, 8.419], [0.837, 9.93, 10.876], [8.685, 0.481, 1.546], [2.558, 10.58, 4.949], [2.176, 7.604, 5.751], [6.426, 6.714, 0.495], [5.492, 4.248, 1.307], [0.153, 5.036, 8.959], [10.649, 4.17, 2.95], [9.922, 6.943, 2.663], [4.784, 4.377, 6.513], [7.59, 6.562, 5.951], [5.26, 10.065, 3.888], [7.094, 9.399, 6.482], [0.641, 1.214, 10.975], [6.186, 2.907, 10.349], [7.862, 3.845, 4.439]], "Y": [[8.209, 7.808, 1.555], [6.994, 10.88, 2.548], [11.288, 8.129, 3.826], [8.82, 2.047, 8.107], [4.367, 2.719, 0.256], [4.926, 10.853, 9.369], [6.568, 8.209, 4.678], [6.86, 7.492, 7.899], [10.986, 8.274, 9.953], [7.118, 4.406, 6.492], [9.272, 5.423, 8.946], [3.818, 0.472, 3.172], [0.132, 0.141, 9.091], [7.871, 1.618, 11.25], [9.053, 5.69, 4.299], [0.777, 6.085, 6.97], [6.34, 2.948, 3.023], [0.451, 0.057, 4.174], [5.166, 6.014, 2.505], [10.595, 11.017, 0.912], [3.424, 8.049, 8.735], [2.455, 0.085, 0.164], [3.309, 8.718, 3.798], [9.294, 9.551, 6.715], [1.222, 9.397, 6.811], [7.18, 4.692, 11.276], [9.342, 2.249, 3.271], [11.237, 3.1, 10.301], [10.897, 5.688, 1.205], [4.788, 2.764, 8.502], [2.153, 5.454, 10.115], [8.067, 9.851, 10.137], [0.61, 2.496, 6.42], [2.154, 8.391, 0.824], [6.697, 0.425, 6.047], [1.136, 2.967, 2.418]]}}, "run_times": ["melt and quench on the learned potential PET-MAD-S 1.6 (with VASP's single points, to correct its pressure), 6 runs (102 atoms): 4,256 to 16,607 s each on 4 vCPUs (AMD EPYC, Intel Xeon).", "r²SCAN+rVV10 relaxation in VASP, 6 runs (102 atoms): 370 to 837 s each on 16 vCPUs (AMD EPYC, Intel Xeon).", "r²SCAN response to a field in VASP, 4 runs (102 atoms): 1,339 to 5,461 s each on 16 vCPUs (AMD EPYC, Intel Xeon).", "r²SCAN+rVV10 force constants in VASP, 4 runs (102 atoms): 594 to 1,778 s each on 16 vCPUs (AMD EPYC, Intel Xeon).", "r²SCAN+rVV10 elastic constants in VASP, 6 runs (102 atoms): 1,023 to 2,069 s each on 16 vCPUs (AMD EPYC, Intel Xeon).", "HSE06 levels in VASP, 4 runs (102 atoms): 401 to 761 s each on 16 vCPUs (AMD EPYC).", "r²SCAN optical spectrum in VASP, 4 runs (102 atoms): 797 to 1,110 s each on 16 vCPUs (AMD EPYC, Intel Xeon)."]}